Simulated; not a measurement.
{"formula": "Sr4Zn3F14", "space_group": "P-62m", "property": "phonon spectrum", "method": {"name": "harmonic phonons by finite displacements in r²SCAN", "program": "Our DFT code for the forces and phonopy 4.13 for the interpolation, with our own scripts for the force constants and sums", "known_error": "In our tests of r²SCAN, 11 of 136 crystals with a measured structure had an imaginary mode, and in 7 crystals whose lowest mode was at 20i to 73i cm⁻¹, VASP's lay within 9 cm⁻¹ of it."}, "notes": ["The force constants are from frozen waves at 4 distinct wavevectors, on a superlattice that is at least 13 Å across.", "The LO–TO splitting is from Born charges and ε∞ found by perturbation theory in our DFT code with r²SCAN.", "The optical frequencies at Γ are without the shift of the longitudinal modes.", "The zone's boundary is listed only where a wave doubles the cell.", "A negative frequency is an imaginary one.", "The remaining notes are on the crystal's structure and ground state.", "The gap of a halide in r²SCAN is typically 25 to 35% too narrow, by our tests."], "caution": "Some of these results are doubtful; see the notes after them.", "values": {"has_imaginary_modes": true, "most_imaginary_frequency_cm-1": -21, "most_imaginary_at": "Γ", "highest_frequency_cm-1": 501, "optical_frequencies_at_gamma_cm-1": [-21, 83, 94, 98, 98, 102, 102, 105, 105, 106, 109, 127, 141, 141, 142, 142, 158, 158, 171, 171, 180, 180, 182, 187, 191, 191, 193, 198, 198, 214, 221, 234, 234, 237, 237, 240, 250, 250, 257, 279, 282, 282, 288, 288, 316, 319, 319, 326, 327, 354, 354, 402, 407, 407, 418, 437, 471, 471, 491, 491], "highest_longitudinal_frequency_at_gamma_cm-1": 499, "frequencies_at_zone_boundary_cm-1": {"M": [14, 48, 52, 64, 69, 73, 74, 90, 98, 101, 102, 103, 105, 108, 127, 132, 134, 145, 157, 160, 161, 169, 169, 177, 181, 183, 184, 189, 198, 205, 216, 220, 224, 225, 228, 237, 237, 241, 248, 255, 260, 260, 278, 280, 280, 283, 299, 308, 315, 316, 333, 366, 366, 380, 395, 408, 412, 413, 420, 471, 495, 499, 501], "A": [24, 58, 58, 64, 64, 87, 88, 100, 100, 105, 117, 128, 129, 129, 132, 132, 134, 146, 146, 148, 148, 158, 158, 159, 183, 185, 185, 191, 191, 199, 199, 205, 211, 212, 213, 234, 234, 257, 257, 260, 260, 275, 275, 284, 284, 297, 308, 308, 317, 319, 323, 338, 338, 340, 395, 422, 422, 440, 471, 471, 489, 491, 491], "L": [39, 45, 56, 66, 83, 86, 91, 93, 95, 97, 102, 104, 106, 114, 120, 130, 136, 150, 156, 165, 167, 170, 176, 177, 181, 184, 185, 188, 191, 194, 195, 205, 214, 222, 223, 232, 244, 252, 257, 259, 260, 269, 270, 270, 284, 298, 298, 308, 308, 314, 331, 346, 348, 362, 373, 404, 427, 442, 450, 471, 494, 498, 501]}, "dispersion_cm-1": {"(ζ, 0, 0)": {"ζ = 0": [-21, 0, 0, 0, 83, 94, 98, 100, 102, 102, 105, 106, 109, 122, 127, 141, 142, 142, 149, 158, 163, 171, 171, 180, 182, 186, 187, 191, 191, 193, 197, 214, 221, 229, 234, 237, 237, 240, 249, 250, 257, 259, 279, 282, 282, 288, 301, 316, 319, 326, 327, 338, 354, 401, 402, 407, 407, 418, 437, 471, 489, 491, 499], "ζ = 1/4*": [-18, 38, 39, 58, 68, 85, 89, 90, 102, 102, 104, 106, 108, 112, 120, 134, 145, 150, 151, 160, 160, 163, 173, 175, 180, 183, 187, 187, 195, 201, 210, 218, 219, 231, 232, 233, 237, 239, 250, 253, 258, 262, 271, 281, 282, 289, 301, 316, 317, 318, 330, 345, 365, 387, 407, 408, 408, 416, 425, 471, 493, 495, 501], "ζ = 1/2": [14, 48, 52, 64, 69, 73, 74, 90, 98, 101, 102, 103, 105, 108, 127, 132, 134, 145, 157, 160, 161, 169, 169, 177, 181, 183, 184, 189, 198, 205, 216, 220, 224, 225, 228, 237, 237, 241, 248, 255, 260, 260, 278, 280, 280, 283, 299, 308, 315, 316, 333, 366, 366, 380, 395, 408, 412, 413, 420, 471, 495, 499, 501]}, "(ζ, ζ, 0)": {"ζ = 0": [-21, 0, 0, 0, 83, 94, 98, 100, 102, 102, 105, 106, 109, 122, 127, 141, 142, 142, 149, 158, 163, 171, 171, 180, 182, 186, 187, 191, 191, 193, 197, 214, 221, 229, 234, 237, 237, 240, 249, 250, 257, 259, 279, 282, 282, 288, 301, 316, 319, 326, 327, 338, 354, 401, 402, 407, 407, 418, 437, 471, 489, 491, 499], "ζ = 1/3*": [-57, 37, 37, 75, 75, 79, 79, 84, 91, 97, 97, 103, 103, 122, 139, 139, 145, 146, 148, 161, 161, 166, 166, 167, 183, 183, 188, 197, 197, 201, 212, 212, 225, 225, 229, 241, 241, 245, 249, 249, 255, 259, 281, 281, 282, 282, 300, 308, 308, 316, 352, 355, 355, 390, 390, 411, 411, 412, 420, 469, 497, 500, 500], "ζ = 1/2": [14, 48, 52, 64, 69, 73, 74, 90, 98, 101, 102, 103, 105, 108, 127, 132, 134, 145, 157, 160, 161, 169, 169, 177, 181, 183, 184, 189, 198, 205, 216, 220, 224, 225, 228, 237, 237, 241, 248, 255, 260, 260, 278, 280, 280, 283, 299, 308, 315, 316, 333, 366, 366, 380, 395, 408, 412, 413, 420, 471, 495, 499, 501]}, "(0, 0, ζ)": {"ζ = 0": [-21, 0, 0, 0, 94, 98, 98, 102, 102, 104, 105, 105, 106, 119, 127, 141, 141, 142, 142, 158, 158, 171, 171, 180, 180, 186, 187, 191, 191, 193, 197, 197, 214, 223, 234, 234, 237, 237, 240, 250, 250, 279, 282, 282, 288, 288, 315, 319, 319, 326, 326, 327, 354, 354, 402, 407, 407, 437, 471, 471, 489, 491, 491], "ζ = 1/4*": [6, 32, 32, 57, 83, 83, 91, 100, 100, 105, 108, 120, 120, 127, 128, 135, 135, 144, 144, 157, 157, 162, 162, 172, 185, 185, 188, 188, 193, 194, 200, 200, 205, 222, 229, 231, 231, 248, 248, 254, 254, 279, 279, 286, 286, 288, 315, 315, 316, 324, 324, 333, 344, 344, 399, 416, 416, 439, 471, 471, 489, 491, 491], "ζ = 1/2": [24, 58, 58, 64, 64, 87, 88, 100, 100, 105, 117, 128, 129, 129, 132, 132, 134, 146, 146, 148, 148, 158, 158, 159, 183, 185, 185, 191, 191, 199, 199, 205, 211, 212, 213, 234, 234, 257, 257, 260, 260, 275, 275, 284, 284, 297, 308, 308, 317, 319, 323, 338, 338, 340, 395, 422, 422, 440, 471, 471, 489, 491, 491]}}, "density_of_states": {"bin_width_cm-1": 40, "percent_of_modes": [2, 6, 13, 10, 16, 11, 11, 9, 6, 3, 6, 3, 5], "percent_imaginary": 0.7}, "mean_frequency_cm-1": null, "zero_point_energy_meV_per_atom": null, "vibrational_entropy_J_per_K_mol_atoms": null, "isochoric_heat_capacity_J_per_K_mol_atoms": null}, "structure": {"cell": {"a": 6.763, "c": 7.115}, "sites": [["Sr", "2c", "1/3", "2/3", 0], ["Sr", "2e", 0, 0, 0.2382], ["Zn", "3g", 0.4582, 0, 0.5], ["F", "2d", "1/3", "2/3", 0.5], ["F", "3f", 0.7333, 0, 0], ["F", "3g", 0.7586, 0, 0.5], ["F", "6i", 0.3903, 0, 0.2325]], "relaxed_in": "r²SCAN", "starting_structure": "a measured one from the Crystallography Open Database"}, "ground_state": {"method": "r²SCAN", "program": "our DFT code", "energy_above_hull_meV_per_atom": 6, "magnetic_order": "none"}, "notes_on_the_results": {"notes": ["There are imaginary modes at 1 of the 4 wavevectors that were calculated. The lowest calculated mode is 21i cm⁻¹ at Γ. It has 86% of its kinetic energy on F and 14% on Sr. F moves furthest. So the crystal would probably distort at 0 K, unless zero-point motion prevents it. Heat can make such a structure stable, which harmonic phonons can't show. The interpolation between the waves goes down to 57i cm⁻¹, which may be its own error.", "The sums over the modes don't count as values, since they need every mode to be real. With every imaginary mode, which is 0.7% of all, taken as a real one of the same size, the sums over the zone give a mean frequency of 230 cm⁻¹, a zero-point energy of 42.7 meV per atom, and at 298 K an entropy of 28.2 and a heat capacity of 22.1 J/(K·mol of atoms).", "The dispersion's lines are in the reciprocal axes of the conventional cell, and run from Γ up to the wave that doubles the primitive cell. A point with * is interpolated, which is least sure for the lowest branches, and can make a real mode imaginary. At ζ = 0 the longitudinal modes have their shift for that direction. A mode with * that lies below the lowest calculated one may be the interpolation's own error. Here the interpolation may well make the lowest modes too soft.", "The remaining notes are on the crystal's structure and ground state.", "The crystal's relaxation began in space group Cm with 21 atoms in the primitive cell, and ended within 0.03 Å of the higher symmetry of space group P-62m."]}, "run_times": {"this_property": ["Our DFT code, r²SCAN single point, 19 runs (21 atoms, 48 k-points): 20 to 34 s each on 4 vCPUs (AMD EPYC), summing to 8.9 min.", "Our DFT code, r²SCAN single point, 45 runs (42 atoms, 24 k-points): 17 to 31 s each on 16 vCPUs (AMD EPYC), summing to 15 min.", "Our DFT code, r²SCAN DFPT permittivity and Born charges with their ground state (21 atoms, 36 k-points, further k-points of its own for the field's response): 20 s on 16 vCPUs (AMD EPYC).", "phonopy, phonon spectrum and thermal properties from given force constants (21 atoms): 10 s on 4 vCPUs (Intel Xeon).", "phonopy, phonon density of states from given force constants (21 atoms): 5 s on 4 vCPUs (Intel Xeon).", "phonopy, phonon dispersion from given force constants (21 atoms): 2 s on 4 vCPUs (Intel Xeon).", "Together these used 4.7 vCPU-hours."]}}